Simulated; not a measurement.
{"formula": "Na2CePuBr8", "space_group": "P2/m", "property": "magnetic ground state among collinear orders", "method": {"name": "r²SCAN+U (U = 1 eV on Ce and 1 eV on Pu)", "program": "dft", "known_error": "Our tests don't give its error for the magnetic order of a compound of Np or Pu, and it can choose the wrong order, or give one to a crystal that really has none."}, "notes": ["The moments are spins alone, and a site's is that within a sphere whose radius is about 0.4 of its atom's shortest bond.", "The values with spin–orbit coupling rest on a further run, with no atom moved and the spins started along c. All the others leave it out. A small change in Ce's spin doesn't show that the coupling matters little.", "The moments on plutonium are the spins alone, without the orbital moment, which opposes the spin and is usually as large or larger. The real moments on plutonium, and their order, may be quite different, or they may vanish. With five 5f electrons plutonium's real moment is about 1 μB at most, and with six it is zero, so a larger spin here doesn't mean a larger real moment.", "In our tests on UO₂, CeO₂ and CeF₃, the gap in r²SCAN+U was about 1 to 3 eV too narrow (against the measured gaps in Chen and Kaltsoyannis, J. Phys. Chem. C 126, 11426, 2022; Lukens et al., Chemical Science, 2023; and Itoh et al., Journal of Luminescence, 2009)."], "caution": "Some of these results are doubtful; see the notes after them.", "structure": {"cell": {"a": 6.69, "b": 8.901, "c": 7.002, "beta": 92.75}, "sites": [["Na", "2i", 0, 0.2512, 0], ["Ce", "1g", 0.5, 0, 0.5], ["Pu", "1h", 0.5, 0.5, 0.5], ["Br", "2m", 0.2342, 0, 0.1667], ["Br", "2n", 0.2365, 0.5, 0.1709], ["Br", "4o", 0.2708, 0.2526, 0.6574]], "relaxed_in": "r²SCAN+U (U = 1 eV on Ce and 1 eV on Pu)", "starting_structure": "a calculated one from the Alexandria database"}, "values": {"magnetic_order": "ferromagnetic", "kind_of_order_is_decided_in_this_method": false, "net_moment_μB_per_formula_unit": 6.0, "magnetisation_T": 0.17, "site_moments_μB": {"Ce": 1.01, "Pu": 4.8}, "with_spin_orbit": {"sizes_of_spin_moments_μB": {"Ce": 1.0, "Pu": 4.63}, "net_spin_moment_μB_per_formula_unit": 5.84}, "without_it_on_the_same_k_points": {"sizes_of_spin_moments_μB": {"Ce": 1.01, "Pu": 4.8}, "net_spin_moment_μB_per_formula_unit": 6.0}, "list_of_orders": [{"order": "spins opposed in all of the Pu–Pu pairs at 6.69 Å, all at 7.00 Å and none of the Ce–Pu pairs at 4.45 Å", "energy_meV_per_magnetic_atom": -89}, {"order": "spins opposed in all of the Pu–Pu pairs at 6.69 Å, all at 7.00 Å and half of the Ce–Pu pairs at 4.45 Å", "energy_meV_per_magnetic_atom": -88}, {"order": "spins opposed in none of the Pu–Pu pairs at 6.69 Å, all at 7.00 Å and none of the Ce–Pu pairs at 4.45 Å", "energy_meV_per_magnetic_atom": -0.3}, {"order": "Ce opposed to Pu (spins opposed in none of the Pu–Pu pairs at 6.69 Å, none at 7.00 Å and all of the Ce–Pu pairs at 4.45 Å)", "energy_meV_per_magnetic_atom": -0.2}, {"order": "parallel spins", "energy_meV_per_magnetic_atom": 0}]}, "ground_state": {"method": "r²SCAN+U", "program": "dft", "energy_above_hull_meV_per_atom": 29}, "notes_on_the_results": {"notes": ["By their coarse meshes of k-points, the list's energies can be several meV off.", "The magnetic order is undecided, since the lowest states are too close to rank with confidence. One of them has a net moment of 4.0 μB per formula unit, and the values are for another.", "This is the lowest state found from 12 collinear starts. The list's distances and energies, per Ce or Pu atom, are from rougher runs with fewer k-points, on the structure relaxed from parallel spins. With the full k-points, and relaxed only where that promised a gain, the best other state lies 27 meV per Ce or Pu atom higher. The list leaves out further states, from −0.3 up.", "The rougher runs and the final ones disagree by far more than their k-points explain, so they probably reached different fillings of the orbitals. So the differences from parallel spins in the list aren't couplings of the spins, and the order is in doubt.", "The electrons with a U may settle in several states, and this is the lowest that a search found in this cell. The moment on Ce is the spin alone, without the orbital moment, which opposes the spin and is usually larger. A run that starts from free atoms' orbitals, with high parallel spins, ends instead in another insulating state. That lies 15 meV per atom above the lowest state that a search of the orbitals finds, with both on a starting guess that a learned potential had relaxed and DFT hadn't."]}}